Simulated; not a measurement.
{"formula": "Rb2CoMnBr6", "space_group": "P-1", "property": "magnetic ground state among collinear orders", "method": {"name": "r²SCAN+U+rVV10 (U = 2.3 eV on Co and 1.7 eV on Mn)", "program": "dft", "known_error": "On oxides and halides with a U in our tests, it told rightly whether a magnet has a net moment or is an antiferromagnet in 158 of 184, missed measured ordered moments by 0.3 μB on average, and gave an order to 10 of 11 that really have none. Its competing phases and elements may have used any of our builds. Put on one zero, their energies agreed within 0.13 meV per atom in nine of ten, but about one magnetic run in fifty ended in another state."}, "notes": ["The moments are spins alone, and a site's is that within a sphere whose radius is about 0.4 of its atom's shortest bond.", "The crystal's structure is within 0.1 Å of space group I4/m.", "In our tests on five chlorides and bromides, the gap in r²SCAN with a U was up to 1.5 eV too narrow."], "caution": "Some of these results are doubtful; see the notes after them.", "structure": {"cell": {"a": 7.329, "b": 7.352, "c": 7.422, "alpha": 119.6, "beta": 119.2, "gamma": 90.04}, "sites": [["Rb", "2i", 0.2497, 0.7504, 0.5005], ["Co", "1a", 0, 0, 0], ["Mn", "1e", 0.5, 0.5, 0], ["Br", "2i", 0.2072, 0.2815, 0.9957], ["Br", "2i", 0.2476, 0.2528, 0.4942], ["Br", "2i", 0.2863, 0.7927, 0.0069]], "relaxed_in": "r²SCAN+U+rVV10 (U = 2.3 eV on Co and 1.7 eV on Mn)", "starting_structure": "a calculated one from the Alexandria database"}, "values": {"magnetic_order": "ferrimagnetic", "kind_of_order_is_decided_in_this_method": true, "net_moment_μB_per_formula_unit": 2.0, "magnetisation_T": 0.081, "site_moments_μB": {"Co": -2.64, "Mn": 4.5}, "list_of_orders": [{"order": "the ground state's order (spins opposed in all of the Co–Mn pairs at 5.19 Å, all at 5.38 Å and none of the Co–Co pairs at 7.33 Å)", "energy_meV_per_magnetic_atom": -57}, {"order": "spins opposed in half of the Co–Mn pairs at 5.19 Å, all at 5.38 Å and all of the Co–Co pairs at 7.33 Å", "energy_meV_per_magnetic_atom": -45}, {"order": "spins opposed in all of the Co–Mn pairs at 5.19 Å, none at 5.38 Å and none of the Co–Co pairs at 7.33 Å", "energy_meV_per_magnetic_atom": -42}, {"order": "parallel spins", "energy_meV_per_magnetic_atom": 0}]}, "ground_state": {"method": "r²SCAN+U+rVV10", "program": "dft", "energy_above_hull_meV_per_atom": 27}, "notes_on_the_results": {"notes": ["By their coarse meshes of k-points, the list's energies can be several meV off.", "The crystal's relaxation moved far from the starting structure.", "The crystal's relaxation began in space group P1 with 10 atoms in the primitive cell, and ended within 0.03 Å of the higher symmetry of space group P-1.", "Spins are opposed in all of the Co–Mn pairs at 5.19 Å and in all at 5.34 Å. The pairs that Br bridges at over 140° are Co–Br–Mn at 5.19 Å (163 to 164°) and 5.34 Å (178°), all opposed.", "This is the lowest state found from 17 collinear starts. The list's distances and energies, per Co or Mn atom, are from rougher runs with fewer k-points, on the structure relaxed from parallel spins. With the two compared states relaxed and with the full k-points, this state lies 60 meV per Co or Mn atom below parallel spins. The list leaves out further states, from −33 up.", "The electrons with a U may settle in several states, and this is the lowest that a search found in this cell."]}}